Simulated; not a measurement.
{"formula": "KBeMnS3", "space_group": "Cmcm", "property": "relaxed structure and formation energy", "method": {"name": "r²SCAN", "program": "dft", "known_error": "On compounds other than oxides and halides in our tests, it missed measured formation enthalpies by 0.06 eV per atom and volumes by 1.6% on average. Its competing phases and elements may have used any of our builds. Put on one zero, their energies agreed within 0.13 meV per atom in nine of ten, but about one magnetic run in fifty ended in another state."}, "notes": ["A learned potential took the relaxation's first steps, and DFT finished it. No distortion of lower symmetry was looked for, except any that an order of spins or orbitals brings, so the crystal may be unstable against one.", "The hull is built from a list of measured and predicted phases of these elements, in the same method. Most of those were relaxed by a learned potential and then loosely by DFT, which in a few left the potential's cell as it was.", "In our tests the cohesive energies of 22 transition metals missed by 0.4 eV per atom on average, and a compound carries its elements' errors in proportion.", "A label such as S1 counts that element's sites, in the structure's order.", "Our list of phases has no other structure of this formula, so none was compared.", "Its gap is called direct or indirect in the zone of the magnetic cell, which is twice as large as the crystal's primitive cell and folds its bands.", "r²SCAN can choose the wrong magnetic order, or give one to a crystal that really has none."], "caution": "Some of these results are doubtful; see the notes after them.", "values": {"formation_energy_eV_per_atom": -1.181, "energy_above_hull_meV_per_atom": 13, "cohesive_energy_eV_per_atom": 3.97, "band_gap_eV": 0.45, "gap_is_direct": false, "least_direct_gap_eV": 0.47, "density_g_per_cm3": 2.71, "volume_Å3_per_atom": 20.35, "magnetic_order": "antiferromagnetic", "kind_of_order_is_decided_in_this_method": true, "net_moment_μB_per_formula_unit": 0.0, "dimensions_of_bonding": 3, "is_polar": false, "nearest_neighbours_Å": {"Be–S": 2.11, "Mn–S": 2.39, "K–S": 3.1}, "neighbours": {"K": "8 S (2 at 3.10, 4 at 3.25 and 2 at 3.77 Å), 2 K at 3.50 Å and 3 Be (2 at 3.67 and 1 at 3.74 Å) [1 more S at 4.40 Å]", "Be": "4 S (2 at 2.11 and 2 at 2.14 Å) [BeS₄ tetrahedron, angles 108 to 115°]", "Mn": "6 S (4 at 2.39 and 2 at 2.65 Å) [MnS₆ octahedron, uneven bonds, angles 86 to 94°]", "S1": "2 Be at 2.11 Å (112° apart), 2 Mn at 2.65 Å and 2 K at 3.10 Å", "S2": "1 Be at 2.14 Å, 2 Mn at 2.39 Å and 3 K (2 at 3.25 and 1 at 3.77 Å)"}, "shortest_distances_of_other_pairs_Å": {"Be–Mn": 3.07, "Be–Be": 3.5, "Mn–Mn": 3.5}, "lowest_mixture_of_other_formulas": [{"formula": "K2Mn3S4", "space_group": "P2/c", "share_of_atoms": 0.409, "formation_energy_eV_per_atom": -1.301, "structure_is_from": "the Materials Project"}, {"formula": "BeS", "space_group": "F-43m", "share_of_atoms": 0.333, "formation_energy_eV_per_atom": -1.222, "structure_is_from": "the Materials Project"}, {"formula": "K2S3", "space_group": "Cmc2_1", "share_of_atoms": 0.151, "formation_energy_eV_per_atom": -0.955, "structure_is_from": "the Materials Project"}, {"formula": "KMn2S4", "space_group": "Pmmn", "share_of_atoms": 0.106, "formation_energy_eV_per_atom": -1.029, "structure_is_by_analogy": true}], "energy_above_that_mixture_meV_per_atom": 13}, "structure": {"cell": {"a": 3.5, "b": 13.92, "c": 10.023}, "sites": [["K", "4c", 0, 0.2532, 0.25], ["Be", "4c", 0, 0.5218, 0.25], ["Mn", "4a", 0, 0, 0], ["S", "4c", 0, 0.9371, 0.25], ["S", "8f", 0, 0.3952, 0.5705]], "relaxed_in": "r²SCAN", "before_relaxation": {"source": "a calculated one from the Open Quantum Materials Database", "space_group": "Cmcm", "cell": {"a": 3.538, "b": 14.081, "c": 9.631}, "sites": [["K", "4c", 0, 0.2591, 0.25], ["Be", "4c", 0, 0.5327, 0.25], ["Mn", "4a", 0, 0, 0], ["S", "4c", 0, 0.9464, 0.25], ["S", "8f", 0, 0.3901, 0.5641]]}}, "notes_on_the_results": {"notes": ["Through its 4 S, Be shares edges with 4 Mn, and corners with 2 Be (Be–S–Be 112°). Through its 6 S, Mn shares edges with 4 Be and 2 Mn, and corners with 2 Mn (Mn–S–Mn 142°). That count leaves out K.", "The formation energy is relative to bcc K, hcp Be, antiferromagnetic δ-Mn (lower in r²SCAN than its usual form) and orthorhombic S₈.", "Without a U, the gap in r²SCAN of a compound with moments on an open d shell can be several times too narrow."]}, "run_times": {"relaxation_and_ground_state": ["The learned potential PET-OMat, first guess at the structure, which DFT may not use (12 atoms): 7 s on 4 vCPUs (Intel Xeon).", "r²SCAN single point (12 atoms, 40 k-points, spin-polarised): 18 s on 4 vCPUs (Intel Xeon).", "r²SCAN single point, 25 runs (spin-polarised): from 9 s (12 atoms, 180 k-points, light settings) to 57 s (24 atoms, 192 k-points) on 16 vCPUs (Intel Xeon), summing to 10 min.", "r²SCAN relaxation, 6 runs (spin-polarised): from 22 s (12 atoms, 180 k-points, 6 steps) to 52 s (24 atoms, 192 k-points, 5 steps) on 16 vCPUs (Intel Xeon), summing to 4.0 min.", "r²SCAN single point with band energies, 2 runs (24 atoms, 96 k-points, spin-polarised): 30 s (bands at 18 k-points) and 88 s (bands at 101 k-points) on 16 vCPUs (Intel Xeon).", "Together these used 4.4 vCPU-hours."]}}